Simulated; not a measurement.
{"formula": "KCrBrCl2", "space_group": "P4/mmm", "property": "band gap", "method": {"name": "HSE06, without phonons or spin–orbit coupling", "program": "dft", "known_error": "In our tests HSE06 and r²SCAN disagreed on which magnets are half-metals, as on Co₂MnSi and Co₂FeSi, and we have no test of one spin's gap against measurement."}, "notes": ["HSE06 exaggerates a metal's splitting of the spins, and can make a half-metal of one that really has no such gap, or no moments.", "The calculation keeps the crystal's symmetry, so it could miss a gap that needs orbitals or charges to order, or atoms to pair.", "The remaining notes are on the crystal's structure and ground state.", "r²SCAN+U+rVV10 can choose the wrong magnetic order, or give one to a crystal that really has none."], "caution": "The crystal's structure or ground state is in some doubt; see the notes after the results.", "structure": {"cell": {"a": 4.894, "c": 5.289}, "sites": [["K", "1a", 0, 0, 0], ["Cr", "1d", 0.5, 0.5, 0.5], ["Br", "1c", 0.5, 0.5, 0], ["Cl", "2e", 0, 0.5, 0.5]], "relaxed_in": "r²SCAN+U+rVV10 (U = 1 eV on Cr)", "starting_structure": "a calculated one from the Alexandria database"}, "values": {"band_gap_eV": 0.0, "gap_of_one_spin_eV": 5.47, "sizes_of_the_largest_moments_within_atomic_spheres_μB": {"Cr": 3.5}}, "ground_state": {"method": "r²SCAN+U+rVV10", "program": "dft", "energy_above_hull_meV_per_atom": 38, "band_gap_eV": 0.0, "magnetic_order": "ferromagnetic"}, "notes_on_the_results": {"notes": ["It is a half-metal in HSE06: the minority spin has a gap of 5.47 eV, with the Fermi level about 3.1 eV above the gap's lower edge.", "In r²SCAN+U+rVV10 it is a half-metal too.", "The remaining notes are on the crystal's structure and ground state.", "The Cr ions lie on a symmetry axis and, by a rough count from the net moment, may have their d level partly filled, and no run started from a Jahn–Teller distortion that alternates from ion to ion. So r²SCAN+U+rVV10 could have missed a gap that needs such a distortion, or an order of the orbitals or charges.", "The crystal comes out as a metal with its U, which suits insulators: a U favours moments, and an order of charges or orbitals that would open a gap can be missed."]}, "run_times": {"this_property": ["HSE06 single point with band energies, 2 runs (5 atoms, 108 k-points, bands at 5 k-points, spin-polarised): 27 s each on 16 vCPUs.", "PBEsol+U single point, 6 runs (5 atoms, 3×3×3 k-mesh, spin-polarised): 5 to 8 s each on 4 vCPUs (Intel Xeon), summing to 39 s.", "PBEsol+U search for the lowest filling of the orbitals (5 atoms, 3×3×3 k-mesh, spin-polarised, light settings): 3 s on 4 vCPUs (Intel Xeon).", "Together these used 17 vCPU-minutes."]}}